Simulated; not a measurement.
{"formula": "Sc2N", "space_group": "R-3m", "property": "electric field gradients and quadrupole couplings", "method": {"name": "r²SCAN", "program": "dft", "known_error": "In our tests on 74 crystals, 83 quadrupole couplings of various elements lay typically 10% from the measured ones, and within 25% four times in five, though small ones can be far off."}, "notes": ["The gradients are for atoms at rest. Vzz is the tensor's principal value of largest size. A coupling is the size of eQVzz/h, for the isotope's tabulated quadrupole moment Q (Stone, IAEA, INDC(NDS)-0833, 2021)."], "caution": "Some of these results are doubtful; see the notes after them.", "structure": {"cell": {"a": 3.22, "c": 16.001}, "sites": [["Sc", "6c", 0, 0, 0.2572], ["N", "3a", 0, 0, 0]], "relaxed_in": "r²SCAN", "starting_structure": "a calculated one, made by putting other elements into a structure from the Materials Project or the Crystallography Open Database and relaxing it with the learned potential PET-OMat"}, "values": {"sites": {"Sc": {"Vzz_1e21_V_per_m2": -0.4, "asymmetry": 0.0, "Vzz_axis": "along c", "isotope": "45Sc", "quadrupole_coupling_size_MHz": 2.15, "highest_NQR_line_MHz": 0.461}, "N": {"Vzz_1e21_V_per_m2": 0.74, "asymmetry": 0.0, "isotope": "14N", "quadrupole_coupling_size_MHz": 0.365, "highest_NQR_line_MHz": 0.274}}}, "ground_state": {"method": "r²SCAN", "program": "dft", "energy_above_hull_meV_per_atom": 49, "magnetic_order": "none"}, "notes_on_the_results": {"notes": ["At N, a coarser mesh of k-points may change the gradient by up to a quarter, or by 0.04 × 10²¹ V/m² where it is small."]}, "run_times": {"this_property": ["r²SCAN single point with electric field gradients (3 atoms, 21,952 k-points): 11 s on 16 vCPUs (AMD EPYC).", "r²SCAN single point with electric field gradients (3 atoms, 8,788 k-points): 15 s on 4 vCPUs (AMD EPYC).", "Together these used 3.9 vCPU-minutes."]}}